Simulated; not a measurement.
{"reaction": "ZnH → Zn + H", "what": "Loss of H from zinc monohydride as a radical, in the gas", "about": "Each species is calculated as one uncharged molecule in vacuum, in its lowest form found, whatever its form in a real solid, liquid or vapour. Molecules are chosen to fill series, and some have never been made.", "series": ["Loss of H from MH as a radical, in the gas", "Loss of X from ZnX as a radical, in the gas"], "method": {"program": "The DFT code, in Gaussian basis sets, with all electrons and scalar relativity (X2C).", "structures": "Shapes, conformers and spins were searched with the learned potential OrbMol-v2. The lowest few of each spin were then relaxed in PBE0-D3(BJ), which also gave the harmonic vibrations. That used x2c-TZVPPall on C and H, and the energies' basis on other atoms.", "energies": "Single points on those structures, each with a search for lower electronic states, in x2c-TZVPPall (quadruple zeta from K on) with added diffuse functions, and with no counterpoise correction. Open shells are unrestricted, and so is a singlet where that lowers it. Each species has the spin that is lowest in ωB97M-V, which is the main method. ωB97M(2) is a double hybrid.", "CCSD(T)": "On restricted Hartree–Fock orbitals, in x2c-TZVPPall, plus MP2's change on going to x2c-QZVPPall with added diffuse functions. Hf to Hg instead have cc-pwCVTZ-PP and cc-pwCVQZ-PP, with core potentials. The valence is correlated, with any shells just under it, and the rest is frozen. It isn't extrapolated to a complete basis.", "thermal_terms": "An ideal gas at 1 bar, of rigid rotors with PBE0-D3(BJ)'s unscaled harmonic vibrations. The entropy of modes under about 100 cm⁻¹ is damped by Grimme's formula. Only one conformer counts, so entropies and free energies of floppy molecules are rough. All the methods share these terms, and the spin–orbit shift.", "charges_and_bond_orders": "Intrinsic charges and spin populations come from the DFT code's own form of intrinsic atomic orbitals, and bond orders are Wiberg–Mayer indices in similar orbitals.", "spin_orbit_coupling": "Only degenerate radicals' first-order lowering is counted, from their PBE0 orbitals, or for a free atom from the DFT code's built-in PBE atom."}, "check_against_measurements": "On 36 measured main-group bond enthalpies (nearly all to H, halogens or alkyls, and none of them to Ga or In), ωB97M-V is off by a mean of 10 kJ/mol (3.1%), and passes the marks that were set beforehand. Its changes between like molecules are 18% off, and 40 of the 40 clear ones have the right sign. The other methods' mean errors are PBE0-D3(BJ) 4.7% on 39, r²SCAN-D4 5.4% on 39, ωB97M(2) 3.3%, CCSD(T) 3.3% on 38. Cases that the two ωB97M functionals were probably fitted to don't count for those.", "check_of_the_search": "Of 139 random reactions that were searched again, with 2.5 times the effort and other random starts, 0 of 263 species and 2 of 32 saddles came out over 4 kJ/mol lower. The largest fall in a barrier was 41 kJ/mol (13%). The reaction enthalpies moved by a mean of 0.1 kJ/mol (0.04%). That leaves out 1 whose repeat hadn't ended.", "products_less_reactants": {"enthalpy_at_298_K_kJ_per_mol": {"ωB97M-V": 92.0, "PBE0-D3(BJ)": 93.3, "r²SCAN-D4": 110.6, "ωB97M(2)": 91.7, "CCSD(T)": 87.1}, "agreement": "The 5 values agree on its sign. They span 24 kJ/mol, or 26% of ωB97M-V's.", "its_parts_kJ_per_mol": {"ωB97M-V electronic energy": 97.7, "spin–orbit shift": 0.0, "PBE0-D3(BJ) zero-point energy": -9.4, "heating to 298 K": 3.7}, "PBE0-D3(BJ)_entropy_at_298_K_J_per_mol_K": 72, "ωB97M-V_Gibbs_energy_at_1_bar_kJ_per_mol": {"298 K": 71, "500 K": 55, "700 K": 40}, "D3(BJ)_dispersion's_part_of_PBE0's_value_kJ_per_mol": 0.9}, "the_broken_bond_in_PBE0-D3(BJ)": {"ligand": "H", "distances_Å": {"Zn–H": 1.599}, "bond_order": 0.59, "relaxed_force_constant_N_per_m": 145, "ligand's_intrinsic_charge_e": -0.54, "ligand's_Bader_charge_e": -0.32, "electronic_energy_to_part_the_unrelaxed_fragments_kJ_per_mol": 98, "their_relaxation_afterwards_kJ_per_mol": {"the rest": 0, "the ligand": 0}}, "ceilings_on_the_rate": {"method": "A rough ceiling, as no path was searched: the equilibrium constant, times the rate at which the two products would rejoin if every collision of hard spheres 5 Å across did so, and at most kT/h. A barrier to rejoining, a change of spin or the need to line up makes the real rate lower, perhaps by powers of ten. It's the forward rate alone, in the high-pressure limit, so a small molecule at a reactor's pressure can be far slower, and a surface far faster. The rates aren't checked against measurements, and an error of 10 kJ/mol changes one 8-fold at 300 °C. The methods share their entropies, whose error can be tenfold too, and isn't in the spread.", "200 °C": {"log10_of_the_rate_per_s": {"ωB97M-V": 4.2, "PBE0-D3(BJ)": 4.1, "r²SCAN-D4": 2.2, "ωB97M(2)": 4.3, "CCSD(T)": 4.8}, "spread_across_methods_in_powers_of_ten": 2.6, "in_ωB97M-V": {"set_by": "the products' parting", "ΔH_kJ_per_mol": 94, "log10_of_the_prefactor_of_exp(−ΔH/RT)_per_s": 14.6}}, "300 °C": {"log10_of_the_rate_per_s": {"ωB97M-V": 6.0, "PBE0-D3(BJ)": 5.9, "r²SCAN-D4": 4.3, "ωB97M(2)": 6.0, "CCSD(T)": 6.5}, "spread_across_methods_in_powers_of_ten": 2.1, "in_ωB97M-V": {"set_by": "the products' parting", "ΔH_kJ_per_mol": 95, "log10_of_the_prefactor_of_exp(−ΔH/RT)_per_s": 14.7}}, "400 °C": {"log10_of_the_rate_per_s": {"ωB97M-V": 7.3, "PBE0-D3(BJ)": 7.2, "r²SCAN-D4": 5.8, "ωB97M(2)": 7.3, "CCSD(T)": 7.7}, "spread_across_methods_in_powers_of_ten": 1.8, "in_ωB97M-V": {"set_by": "the products' parting", "ΔH_kJ_per_mol": 96, "log10_of_the_prefactor_of_exp(−ΔH/RT)_per_s": 14.7}}}, "species": [{"species": "ZnH", "name": "zinc monohydride", "formula": "HZn", "spin": "doublet", "⟨S²⟩_in_ωB97M-V": 0.756, "starts_relaxed": {"by the learned potential": 8, "by DFT, until clearly higher": 1}, "in_PBE0-D3(BJ)": {"bonds_to_the_centre": [{"ligand": "H", "count": 1, "distances_Å": {"Zn–H": 1.599}, "bond_order": 0.59, "relaxed_force_constant_N_per_m": 145, "ligand's_intrinsic_charge_e": -0.54}], "centre's_charge_e": {"intrinsic": 0.54, "Bader": 0.32}, "centre's_intrinsic_spin_population": 0.54, "dipole_moment_D": 0.49, "highest_filled_level_eV": -5.47, "orbital_gap_eV": 3.16, "zero_point_energy_kJ_per_mol": 9.4, "entropy_at_298_K_J_per_mol_K": 204, "strongest_harmonic_infrared_bands_[cm⁻¹,km/mol]": [[1575, 178]], "atoms_Å": "Zn 0.000 0.000 0.000; H -1.233 0.413 0.929"}}, {"species": "Zn", "name": "zinc atom", "formula": "Zn", "spin": "singlet", "spins_tried": ["singlet", "triplet"], "in_PBE0-D3(BJ)": {"dipole_moment_D": 0.0, "highest_filled_level_eV": -6.69, "orbital_gap_eV": 6.14, "zero_point_energy_kJ_per_mol": 0.0, "entropy_at_298_K_J_per_mol_K": 161, "atoms_Å": "Zn 0.000 0.000 0.000"}}, {"species": "H", "name": "hydrogen atom", "formula": "H", "smiles": "[H]", "spin": "doublet", "⟨S²⟩_in_ωB97M-V": 0.75}], "run_times": ["search over shapes, conformers and spins, with the learned potential OrbMol-v2 (2 atoms): 16 s on 4 vCPUs (AMD EPYC).", "PBE0-D3(BJ) relaxations and vibrations, in the DFT code, 3 runs (1 to 2 atoms): 4 to 15 s each on 4 vCPUs (AMD EPYC, Intel Xeon).", "single points in four functionals, with PBE0's charges and bond orders, in the DFT code, 3 runs (1 to 2 atoms): 7 to 15 s each on 4 vCPUs (AMD EPYC, Intel Xeon).", "CCSD(T) in a triple-zeta basis, and MP2 in a quadruple-zeta one, in the DFT code, 3 runs (1 to 2 atoms): 2 to 11 s each on 4 vCPUs (AMD EPYC).", "PBE0-D3(BJ) single points of the two unrelaxed fragments, in the DFT code (1 atoms): 5 s on 4 vCPUs (AMD EPYC)."]}